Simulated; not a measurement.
{"formula": "C6H16O4SSn", "space_group": "P-1", "property": "Seebeck coefficient against doping and temperature", "of": {"carriers": "electrons"}, "method": {"name": "Boltzmann equation at a constant relaxation time, on HSE06's bands with spin–orbit coupling, as our own script fitted them to its levels and r²SCAN's", "program": "The DFT code and BoltzTraP2 26.3.1", "known_error": "In our only tests with gaps over 1 eV in r²SCAN, on three oxides and TiCoSb, whose gaps reach 2.2 eV, it fell short of all 14 measured coefficients, typically by a third."}, "notes": ["BoltzTraP2 interpolated the bands from 183 k-points that symmetry leaves distinct, and misses further points near the edges by about 1 meV.", "Each mass is that of one parabolic band with as many electrons and the same conductivity or Seebeck coefficient.", "The values without an axis are for grains of all orientations side by side. In so low a symmetry the axes are the conductivity's principal ones, which are found anew at each doping and temperature.", "While one sign of carrier conducts, the coefficient depends on how the relaxation time changes with energy, and not on its length. The second set of values has scattering in proportion to the density of states, which in doped crystals missed measurements by more, nearly always falling short, and sometimes had the wrong sign.", "The highest power factor is sought among the dopings of 10¹⁷ to 10²¹ per cm³ that give the coefficient the carriers' own sign, and leave the Fermi level within 0.5 eV of the gap.", "Doping only moves the Fermi level in the static crystal's bands, which is crude at 10²¹ per cm³. Phonon drag and polarons are left out, and whether the crystal can be so doped or so heated isn't calculated.", "The remaining notes are on the crystal's structure and ground state.", "The gap in r²SCAN+rVV10 is typically 20 to 30% too narrow, by our tests."], "caution": "Some of these results are doubtful; see the notes after them.", "values": {"net_doping_per_cm3": [1e+18, 1e+19, 1e+20, 1e+21], "seebeck_coefficient_microvolt_per_K": {"300 K": [-476, -281, -112, -21], "600 K": [-567, -369, -182, -37], "900 K": [-615, -417, -224, -51]}, "seebeck_coefficient_with_scattering_by_density_of_states_microvolt_per_K": {"300 K": [-424, -232, -74, -1], "600 K": [-512, -315, -131, -5], "900 K": [-560, -362, -171, -14]}, "seebeck_coefficient_by_axis_microvolt_per_K": {"best conducting": {"300 K": [-478, -283, -114, -33], "600 K": [-574, -376, -191, -57], "900 K": [-628, -431, -238, -72]}, "second": {"300 K": [-476, -281, -112, -15], "600 K": [-567, -370, -183, -24], "900 K": [-613, -415, -221, -34]}, "third": {"300 K": [-474, -278, -108, 3], "600 K": [-556, -359, -169, -4], "900 K": [-596, -398, -203, -17]}}, "conductivity_over_relaxation_time_1e18_per_ohm_m_s": {"300 K": [0.031, 0.31, 3.0, 20], "600 K": [0.029, 0.29, 2.7, 18], "900 K": [0.026, 0.25, 2.4, 16]}, "conductivity_over_relaxation_time_by_axis_1e18_per_ohm_m_s": {"best conducting": {"300 K": [0.037, 0.37, 3.6, 30], "600 K": [0.035, 0.35, 3.4, 28], "900 K": [0.033, 0.33, 3.2, 26]}, "second": {"300 K": [0.028, 0.28, 2.7, 18], "600 K": [0.026, 0.26, 2.5, 16], "900 K": [0.023, 0.23, 2.2, 14]}, "third": {"300 K": [0.028, 0.27, 2.6, 11], "600 K": [0.024, 0.24, 2.3, 9.9], "900 K": [0.02, 0.2, 1.9, 8.8]}}, "fermi_level_above_the_conduction_band_bottom_eV": {"300 K": [-0.08, -0.02, 0.08, 0.33], "600 K": [-0.21, -0.09, 0.05, 0.33], "900 K": [-0.37, -0.19, 0.0, 0.31]}, "conductivity_mass_in_electron_masses": {"300 K": [0.9, 0.91, 0.95, 1.4], "600 K": [0.98, 0.99, 1.0, 1.6], "900 K": [1.1, 1.1, 1.2, 1.7]}, "seebeck_mass_in_electron_masses": {"300 K": [0.87, 0.88, 0.89, 0.69], "600 K": [0.88, 0.88, 0.88, 0.63], "900 K": [0.86, 0.86, 0.85, 0.57]}, "highest_power_factor_over_relaxation_time_1e10_W_per_m_K2_s": {"300 K": 3.8, "600 K": 9.4, "900 K": 13}, "doping_at_that_power_factor_per_cm3": {"300 K": 7e+19, "600 K": 2e+20, "900 K": 2e+20}, "seebeck_coefficient_at_that_power_factor_microvolt_per_K": {"300 K": -138, "600 K": -152, "900 K": -170}, "gap_of_these_bands_eV": 6.17}, "structure": {"cell": {"a": 7.405, "b": 8.246, "c": 8.753, "alpha": 76.55, "beta": 89.25, "gamma": 88.69}, "sites": [["Sn", "2i", 0.0039, 0.2131, 0.4764], ["H", "2i", 0.0189, 0.8466, 0.8662], ["H", "2i", 0.025, 0.066, 0.8396], ["H", "2i", 0.2326, 0.4144, 0.0274], ["H", "2i", 0.2461, 0.7778, 0.3022], ["H", "2i", 0.25, 0.2232, 0.9664], ["H", "2i", 0.303, 0.6261, 0.4772], ["H", "2i", 0.2856, 0.1922, 0.2889], ["H", "2i", 0.2856, 0.3896, 0.3396], ["H", "2i", 0.3048, 0.9239, 0.9701], ["H", "2i", 0.342, 0.8417, 0.4658], ["H", "2i", 0.3588, 0.0537, 0.7831], ["H", "2i", 0.3458, 0.8343, 0.8077], ["H", "2i", 0.3636, 0.2073, 0.4777], ["H", "2i", 0.4506, 0.5445, 0.8142], ["H", "2i", 0.4633, 0.3585, 0.747], ["H", "2i", 0.4466, 0.6367, 0.0686], ["C", "2i", 0.0875, 0.9588, 0.8038], ["C", "2i", 0.2546, 0.7532, 0.4295], ["C", "2i", 0.262, 0.3584, 0.9281], ["C", "2i", 0.2681, 0.2563, 0.3841], ["C", "2i", 0.2866, 0.9424, 0.8434], ["C", "2i", 0.443, 0.4091, 0.8506], ["O", "2i", 0.062, 0.9795, 0.6384], ["O", "2i", 0.0916, 0.6104, 0.7552], ["O", "2i", 0.0866, 0.634, 0.1252], ["O", "2i", 0.122, 0.3603, 0.6559], ["S", "2i", 0.0805, 0.426, 0.7966]], "relaxed_in": "r²SCAN+rVV10", "starting_structure": "a measured one from the Crystallography Open Database"}, "ground_state": {"method": "r²SCAN+rVV10", "program": "dft", "energy_above_hull_meV_per_atom": 148, "magnetic_order": "none"}, "notes_on_the_results": {"notes": ["The bands are r²SCAN's, corrected by a fit to HSE06's own levels at 48 k-points. Near the edges the fit misses a point that is left out of it by about 10 meV, on average.", "The bands have a gap of 6.17 eV, against a gap of 5.21 eV in r²SCAN with spin–orbit coupling.", "Within 0.3 eV of their bottom, the conduction bands have minima at Γ (one valley). Near the valence band's top the fit misses one of HSE06's own levels by 30 meV."]}, "run_times": {"this_property": ["r²SCAN single point, 2 runs (56 atoms): 7 s (18 k-points) and 19 s (80 k-points) on 16 vCPUs (AMD EPYC).", "r²SCAN single point with band energies, 3 runs (56 atoms, 18 k-points): from 12 s (bands at 29 k-points) to 34 s (bands at 107 k-points) on 16 vCPUs (AMD EPYC), summing to 58 s.", "r²SCAN+SOC single point with band energies, 5 runs (56 atoms, 18 k-points): from 32 s (bands at 6 k-points) to 2.0 min (bands at 81 k-points) on 16 vCPUs (Intel Xeon), summing to 6.2 min.", "Gaussian-process model of a hybrid's correction to the bands, 4 runs: 1 s each on 4 vCPUs (AMD EPYC), summing to 4 s.", "HSE06+SOC single point with band energies, 4 runs (56 atoms, 8 k-points, light settings): from 2.0 min (bands at 9 k-points) to 4.0 min (bands at 12 k-points) on 32 vCPUs (Intel Xeon), summing to 11 min.", "BoltzTraP2, band interpolation and Boltzmann transport (56 atoms, 11 bands, 183 irreducible k-points): 3 s on 4 vCPUs (AMD EPYC).", "BoltzTraP2, band interpolation and search for valleys (56 atoms, 11 bands, 183 irreducible k-points): 2 s on 4 vCPUs (AMD EPYC).", "Together these used 7.8 vCPU-hours."]}}